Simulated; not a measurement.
{"formula": "ScAl", "space_group": "Pm-3m", "property": "relaxed structure and ground state", "method": {"name": "HSEsol", "program": "dft", "in_general": "The crystal is relaxed with density functional theory in a plane-wave PAW code, using HSEsol, a hybrid of PBEsol with a quarter of exact exchange at short range, with spin. DFT starts from a learned potential's guess (PET-MAD or PET-OMat) where that lies near the starting structure, and from the starting structure too where the guess goes far. A few collinear magnetic orders are tried wherever a moment survives, and the relaxation keeps the starting symmetry unless such an order lowers it. All this is at 0 K, for perfectly ordered crystals, without zero-point energy, spin–orbit coupling, a Hubbard U or long-range dispersion forces. Here r²SCAN relaxes each crystal first and searches its magnetic orders. HSEsol then relaxes it again on a coarser k-mesh, and its energy is corrected to the usual mesh by the change that r²SCAN shows between the two. In HSE06, where we tested it, that leaves an error of about 2 meV per atom in an insulator, and up to 20 in a metal. Where both functionals give a crystal no moments and a gap of over 0.15 eV, and r²SCAN shows that the coarser mesh displaces its structure, that is corrected in the same way.", "caveats": ["HSEsol keeps HSE06's screening length, which HSE06's authors chose partly by its agreement with 13 solids' measured band gaps."]}, "notes": ["HSEsol began from r²SCAN's result, and ran on a coarser k-mesh. Its energy is corrected to the usual mesh by the change that r²SCAN shows between the two, which in a metal leaves it uncertain by 5 to 20 meV per atom."], "values": {"volume_Å3_per_atom": 18.66, "density_g_per_cm3": 3.2, "formation_energy_eV_per_atom": -0.496, "band_gap_eV": 0.0, "magnetic_order": "none"}, "structure": {"cell": {"a": 3.342}, "sites": [["Sc", "1a", 0, 0, 0], ["Al", "1b", 0.5, 0.5, 0.5]], "relaxed_in": "HSEsol", "starting_structure": "a calculated one from the Materials Project", "before_relaxation": {"space_group": "Pm-3m", "cell": {"a": 3.37}, "sites": [["Sc", "1a", 0, 0, 0], ["Al", "1b", 0.5, 0.5, 0.5]]}}, "notes_on_the_results": {"notes": ["Relaxed ScAl: space group Pm-3m, 2 atoms in the primitive cell, 18.66 Å³ per atom, 3.20 g/cm³", "Neighbours: Sc has 8 Al at 2.89 Å and 6 Sc at 3.34 Å. Al has 8 Sc at 2.89 Å [cube]. The shortest Al–Al distance is 3.34 Å.", "Formation energy: −0.496 eV per atom, from hcp Sc (space group P6_3/mmc, ferromagnetic in the lowest state that our search found in HSEsol, unlike the real metal) and fcc Al (space group Fm-3m).", "Magnetism: no moments. No lower state with moments came from a search in r²SCAN.", "r²SCAN had relaxed the crystal to 19.14 Å³ per atom.", "Band gap (HSEsol): none, so it is a metal."]}, "run_times": {"this_calculation": ["r²SCAN single point, 12 runs: from 2 s (2 atoms, 256 k-points, spin-polarised) to 6 s (4 atoms, 686 k-points, spin-polarised, light settings) on 4 vCPUs, summing to 52 s.", "r²SCAN relaxation, 3 runs (2 atoms, 4 steps): from 5 s to 9 s (both of those: 2,916 k-points, spin-polarised) on 4 vCPUs (Intel Xeon 6975P-C), summing to 21 s.", "HSEsol relaxation (2 atoms, 1,024 k-points, 4 steps): 76 s on 16 vCPUs (AMD EPYC).", "Together these used 25 vCPU-minutes."]}}